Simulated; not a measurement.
{"formula": "RaAlSi5O2N7", "space_group": "P1", "property": "relaxed structure and formation energy", "method": {"name": "r²SCAN", "program": "dft", "known_error": "On compounds other than oxides and halides in our tests, it missed measured formation enthalpies by 0.06 eV per atom and volumes by 1.6% on average."}, "notes": ["A learned potential took the relaxation's first steps, and DFT finished it. No distortion of lower symmetry was looked for, except any that an order of spins or orbitals brings, so the crystal may be unstable against one.", "The values with spin–orbit coupling rest on a further run, with no atom moved. All the others leave it out.", "The hull is built from a list of measured and predicted phases of these elements, in the same method. Most of those were relaxed by a learned potential and then loosely by DFT, which in a few left the potential's cell as it was.", "A label such as Si1 counts that element's sites, in the structure's order.", "Our list of phases has no other structure of this formula, so none was compared.", "Nearly all the compounds of Ra from which the hull is built are copies of like elements' compounds, so a missing competing phase is likelier than usual.", "Radium has no stable isotope, so this crystal is radioactive.", "The gap in r²SCAN is typically 20 to 30% too narrow, by our tests."], "values": {"formation_energy_eV_per_atom": -1.773, "energy_above_hull_meV_per_atom": 0, "cohesive_energy_eV_per_atom": 6.0, "band_gap_eV": 4.37, "gap_is_direct": false, "least_direct_gap_eV": 5.0, "density_g_per_cm3": 4.42, "volume_Å3_per_atom": 12.29, "magnetic_order": "none", "formation_energy_with_spin_orbit_eV_per_atom": -1.772, "band_gap_with_spin_orbit_eV": 4.37, "least_direct_gap_with_spin_orbit_eV": 5.01, "dimensions_of_bonding": 3, "is_polar": true, "nearest_neighbours_Å": {"Si–O": 1.62, "Si–N": 1.68, "Al–O": 1.78, "Ra–N": 2.85}, "neighbours": {"Ra": "12 N at 2.85 to 3.65 Å, 2 O at 2.97 and 3.41 Å, 1 Al at 3.57 Å and 7 Si at 3.62 to 3.83 Å", "Al": "1 O at 1.78 Å and 3 N (1 at 1.84, 1 at 1.85 and 1 at 1.86 Å) [AlON₃ tetrahedron, angles 104 to 116°]", "Si1, Si2 and Si5": "1 O at 1.62 to 1.64 Å and 3 N at 1.69 to 1.76 Å [SiON₃ tetrahedron, angles 102 to 114°]", "Si3 and Si4": "4 N at 1.68 to 1.81 Å [SiN₄ tetrahedron, angles 104 to 117°]", "O1": "1 Si at 1.64 Å, 1 Al at 1.78 Å (Si–O–Al 138°) and 2 Ra at 2.97 and 3.41 Å", "O2": "2 Si at 1.62 and 1.63 Å (151° apart)", "N1": "3 Si (1 at 1.72, 1 at 1.75 and 1 at 1.78 Å) and 2 Ra at 3.39 and 3.56 Å", "N2 and N6": "2 Si at 1.69 to 1.74 Å, 1 Al at 1.84 to 1.85 Å and 2 Ra at 3.33 to 3.65 Å", "N3 and N7": "3 Si at 1.73 to 1.81 Å and 1 Ra at 3.26 to 3.44 Å", "N4": "2 Si at 1.68 and 1.69 Å (135° apart) and 2 Ra at 2.85 and 3.22 Å", "N5": "2 Si at 1.70 and 1.74 Å, 1 Al at 1.86 Å and 1 Ra at 3.15 Å"}, "shortest_distances_of_other_pairs_Å": {"Si–Si": 2.88, "Al–Si": 2.89}, "lowest_mixture_of_other_formulas": [{"formula": "RaSi6ON8", "space_group": "Imm2", "share_of_atoms": 0.667, "formation_energy_eV_per_atom": -1.534, "structure_is_by_analogy": true}, {"formula": "RaAl2Si3O4N4", "space_group": "Cmc2_1", "share_of_atoms": 0.292, "formation_energy_eV_per_atom": -2.304, "structure_is_by_analogy": true}, {"formula": "AlN", "space_group": "P6_3mc", "share_of_atoms": 0.042, "formation_energy_eV_per_atom": -1.631, "structure_is_from": "the Materials Project"}], "energy_above_that_mixture_meV_per_atom": -10}, "structure": {"cell": {"a": 4.906, "b": 6.788, "c": 6.842, "alpha": 74.27, "beta": 69.6, "gamma": 69.08}, "sites": [["Ra", "1a", 0, 0, 0], ["Al", "1a", 0.6393, 0.5159, 0.153], ["Si", "1a", 0.1379, 0.3196, 0.3404], ["Si", "1a", 0.3053, 0.8423, 0.4824], ["Si", "1a", 0.3211, 0.4484, 0.8602], ["Si", "1a", 0.6323, 0.1279, 0.5418], ["Si", "1a", 0.8088, 0.6413, 0.6639], ["O", "1a", 0.4378, 0.7595, 0.2537], ["O", "1a", 0.8899, 0.485, 0.4967], ["N", "1a", 0.0321, 0.085, 0.4559], ["N", "1a", 0.056, 0.4328, 0.1046], ["N", "1a", 0.1322, 0.6682, 0.6884], ["N", "1a", 0.457, 0.2097, 0.7773], ["N", "1a", 0.5028, 0.2871, 0.3276], ["N", "1a", 0.5885, 0.5396, 0.8933], ["N", "1a", 0.5891, 0.8788, 0.5536]], "relaxed_in": "r²SCAN", "before_relaxation": {"source": "a guess, made by putting other elements into another crystal's structure, with its cell estimated from like compounds, by learned potentials and a fit to DFT's volumes", "space_group": "P1", "cell": {"a": 4.899, "b": 6.815, "c": 6.874, "alpha": 73.76, "beta": 69.67, "gamma": 69.3}, "sites": [["Ra", "1a", 0, 0, 0], ["Al", "1a", 0.651, 0.5231, 0.1477], ["Si", "1a", 0.1475, 0.3266, 0.3373], ["Si", "1a", 0.3188, 0.8475, 0.4759], ["Si", "1a", 0.3339, 0.451, 0.8551], ["Si", "1a", 0.6433, 0.1328, 0.5395], ["Si", "1a", 0.8226, 0.6444, 0.657], ["O", "1a", 0.4514, 0.7671, 0.2471], ["O", "1a", 0.8967, 0.4915, 0.4903], ["N", "1a", 0.0441, 0.0902, 0.4537], ["N", "1a", 0.0682, 0.4386, 0.0997], ["N", "1a", 0.1489, 0.6689, 0.6794], ["N", "1a", 0.4667, 0.2127, 0.7744], ["N", "1a", 0.5112, 0.2965, 0.3272], ["N", "1a", 0.6028, 0.5425, 0.8879], ["N", "1a", 0.6038, 0.8834, 0.5469]]}}, "notes_on_the_results": {"notes": ["Through its 2 O and 12 N, Ra shares faces with 1 Al and 3 Si, edges with 2 Ra, 2 Al and 8 Si, and corners with 8 Ra and 6 Si. Through its 1 O and 3 N, Al shares a face with 1 Ra, edges with 2 Ra, and corners with 7 Si. Through its 0 to 1 O and 3 to 4 N, each Si shares a face with 0 to 1 Ra, edges with 1 to 2 Ra, and corners with 0 to 3 Ra, 1 to 2 Al and 5 to 6 Si (Si–N/O–Si 112 to 151°).", "The formation energy is relative to bcc Ra, fcc Al, diamond Si, O₂ molecules and N₂ molecules.", "The relaxed crystal is itself among the listed phases, one built by analogy with a form of BaAlSi₅O₂N₇.", "No moments survive from a start with parallel spins.", "The band gap is indirect, from the zone-boundary point k = (0, 0.5, 0.5) to Γ. The least direct gap lies at Γ. Here k is in the reciprocal axes of the conventional cell."]}, "run_times": {"relaxation_and_ground_state": ["The learned potential PET-MAD, first guess at the structure, which DFT may not use (16 atoms): 18 s on 4 vCPUs (AMD EPYC).", "r²SCAN single point, 2 runs (16 atoms): 24 s (240 k-points) and 27 s (60 k-points, spin-polarised) on 16 vCPUs (Intel Xeon).", "r²SCAN single point (16 atoms, 36 k-points): 9 s on 4 vCPUs (AMD EPYC).", "r²SCAN relaxation (16 atoms, 60 k-points, 9 steps): 66 s on 16 vCPUs (Intel Xeon).", "r²SCAN single point with band energies (16 atoms, 60 k-points, bands at 214 k-points): 18 s on 16 vCPUs (Intel Xeon).", "r²SCAN single point with band energies, 2 runs (16 atoms, 60 k-points): 19 s (bands at 29 k-points) and 56 s (bands at 15 k-points) on 4 vCPUs.", "r²SCAN+SOC single point with band energies (16 atoms, 36 k-points, bands at 14 k-points): 47 s on 16 vCPUs (Intel Xeon).", "Together these used 55 vCPU-minutes."]}}